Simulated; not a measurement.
{"formula": "AgNiF3", "space_group": "Pnma", "property": "orbital make-up of the electronic states", "method": {"name": "r²SCAN+U (U = 2.4 eV on Ni), with Löwdin's projections of the states", "program": "our DFT code", "known_error": "In our tests on eleven compounds of Cr to Ni, VASP's U, which acts on other orbitals than our DFT code's, gave the d states 1 to 9 points more of the valence edge, in one made the lowest empty state another band's, and moved the d states' centre up by up to 0.4 eV and the anion's p down by up to 0.6 in the five where those were compared, while another choice of orbitals often changes a share by 10 to 60% of itself."}, "notes": ["Our DFT code projects the states on free atoms' orbitals, made orthogonal by Löwdin's method, and our own script averages over energy, so counts and shares are approximate.", "A shell's centre is the mean energy of the middle 80% of its filled states, over all its element's atoms, and its marks are the means around their 10% and 90% points. Its count includes its share of the bonds, so a formally empty shell has one too.", "What a shell has below the lowest energy that is counted, as in the 2s bands of N, O and F, is left out, so its count can be short.", "Energies are from the valence-band top, and states are counted down to −12 eV. A shell may have gaps between its marks, so its centre is a mean and needn't be a level. Weight in a distant band can pull a mark far out, and the centre too.", "The U lowers the filled states of the shell that it acts on and raises the empty ones, so these figures depend on its size.", "The shares of the highest filled and the lowest empty state are means over any states that are degenerate with them. Those within 0.3 eV can differ, since a flatter band nearby can outweigh that state.", "The remaining notes are on the crystal's structure and ground state.", "In our tests on five chlorides and bromides, the gap in r²SCAN with a U was up to 1.5 eV too narrow. We have tested no fluoride, whose gap may be several eV too narrow.", "r²SCAN+U can choose the wrong magnetic order, or give one to a crystal that really has none."], "caution": "Some of these results are doubtful; see the notes after them.", "structure": {"cell": {"a": 5.564, "b": 7.849, "c": 5.566}, "sites": [["Ag", "4c", 0.0311, 0.25, 0.4935], ["Ni", "4a", 0, 0, 0], ["F", "4c", 0.4879, 0.25, 0.5759], ["F", "8d", 0.214, 0.5391, 0.7138]], "relaxed_in": "r²SCAN+U (U = 2.4 eV on Ni)", "starting_structure": "a calculated one from the Alexandria database"}, "values": {"filled_shells": {"Ag 4d": {"electrons_per_atom": 10.0, "centre_eV": -0.49, "lower_mark_eV": -2.1, "upper_mark_eV": -0.1}, "Ni 3d": {"electrons_per_atom": 8.1, "centre_eV": -2.49, "lower_mark_eV": -5.6, "upper_mark_eV": -1.2}, "F 2p": {"electrons_per_atom": 5.7, "centre_eV": -3.9, "lower_mark_eV": -5.7, "upper_mark_eV": -1.4}}, "shares_within_0.3_eV_of_the_valence_band_top_percent": {"Ag 4d": 81, "F 2p": 16, "Ni 3d": 2, "the rest": 1}, "shares_within_0.3_eV_of_the_conduction_band_bottom_percent": {"F 2p": 3, "the rest": 97}, "shares_of_the_highest_filled_state_percent": {"Ag 4d": 75, "F 2p": 21, "Ni 3d": 4}, "shares_of_the_lowest_empty_state_percent": {"F 2p": 1, "the rest": 99}}, "ground_state": {"method": "r²SCAN+U", "program": "our DFT code", "energy_above_hull_meV_per_atom": 0, "magnetic_order": "antiferromagnetic"}, "notes_on_the_results": {"notes": ["The rest of the states lies in shells that aren't named, such as most elements' outer s, or in no orbital, as between the atoms. At the conduction-band bottom it is so large that the named shells are a poor description. Most metals' empty p shells aren't projected on, so their neighbours' counts and shares take in part of that weight."]}, "run_times": {"this_property": ["Our DFT code, r²SCAN+U single point with density of states (20 atoms, 100 k-points, 700-point k-mesh for the density of states, spin-polarised): 1.9 min on 16 vCPUs (AMD EPYC)."]}}